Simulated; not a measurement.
{"fragment": "BH2", "formula": "BH2", "covered_by": "F*, 16 in the cell, or 14.6 a nm²", "face": "Ir(211)", "about": "Part of a network of reactions for the thermal atomic layer deposition of Ir on itself. The slab was cut from the crystal at rev-vdW-DF2's lattice (a = 3.859 Å), and is 8.5 Å thick, with its lowest 50% of atoms held. It has (111) terraces three atoms wide, between (100) steps. In rev-vdW-DF2's tests of this slab with Cl, CO and an adatom, a finer k-mesh than the energies' moved an energy of adsorption by up to 0.008 eV (0.4%), a wider cell (where the site was the same) by 0.009 eV (0.5%), and more held layers by 0.02 eV (1.2%), where the percentages are of those energies' mean size.", "method": "Plane-wave PAW DFT in our DFT code. rev-vdW-DF2 made the structures and vibrations, from starts that learned potentials proposed, and r²SCAN+rVV10, optB88-vdW and RPBE are single points on those structures. optB88-vdW is close kin to rev-vdW-DF2, so their agreement shows little. RPBE has no dispersion, so it binds large fragments too weakly, to the slab and to each other. A star marks what is adsorbed. Energies are electronic, with no zero-point energy unless they say so. PET-MAD ran with D3 dispersion. The slab is Ir72, with its lowest 36 atoms held, in a cell of 1.09 nm² by 25 Å, with a dipole correction. Its k-mesh is 2×2 shifted for structures and 3×3 shifted for energies, which are extrapolated from a Gaussian smearing of 0.2 eV. Each energy had a search for lower electronic states. rev-vdW-DF2's also tested for a magnet, and the other methods have spin only where it found one. In a bond or a structure the slab's atoms are marked (s) and the layer's (l), and z is from the slab's highest atom under the layer alone. Atoms count as bonded within 1.22 times the sum of their covalent radii plus 0.1 Å, and hollows of different stacking aren't told apart. Wavenumbers are with the slab held still, so by the reduced mass the stretch of a bond to one of its atoms is too low, by up to about half where that atom is much the lighter. The layer is held still too, so the stretch of a heavy atom's bond to one of its light atoms can be several times too low. The layer's copies are spectators, and whatever the equation names is added to them. Every structure has that same count, which stay whole on the slab but are arranged anew, and its energy is taken against the layer alone, as its own search arranged it, which needn't be the lowest way. What is added can squeeze the spectators into the rest of a small cell, which can cost more than on a wide face at this coverage. Only a metal atom that is added, bare or in a complex, may bond to spectators, and not if one of its ligands is their like. Any other bond to one counts as another species, and so as another step. Whether such a layer would form, or last at a process's temperature, isn't tested here.", "the_layer_alone_in_rev-vdW-DF2": {"copies_by_their_bonds": {"F to 2 Ir": 10, "F to 1 Ir": 6}}, "known_errors": ["Against 9 binding energies of H, O and small molecules on Ru, Rh and Ir, derived from measurements, the mean absolute error was 0.33 eV (29% of the mean size) in rev-vdW-DF2, 0.49 (43%) in r²SCAN+rVV10, 0.33 (29%) in optB88-vdW and 0.29 (25%) in RPBE. In rev-vdW-DF2, all of them were too strong. RPBE's error is mostly that of NH₃ and two alkanes, which it binds too weakly or not at all. In rev-vdW-DF2, 7 differences between them of over 0.2 eV (0.61 on average) were 25% off, and 100% had the right sign. So rev-vdW-DF2 missed our pass mark (0.2 eV and 25%, with differences under 50% off and 85% right in sign). Trends between faces are barely tested. No measured case had a halogen, a precursor or a large ligand, or was on Mo or a compound.", "That check is of clean faces. Among spectators only two values were checked, water's binding among O on Ru and CO's barrier to burning among O on Rh (with 0.44 of a layer, against the measured 0.5), and the mean absolute error was 0.18 eV (20% of the mean size) in rev-vdW-DF2, 0.33 (37%) in r²SCAN+rVV10, 0.18 (21%) in optB88-vdW and 0.27 (30%) in RPBE. These are too few for a pass.", "A lower arrangement may exist. A fragment that is no step's reactant has seldom had such a start.", "Of 161 random states and tops on covered faces, a search twice as long from another seed found one lower by over 0.1 eV for 29 (18%), by 1.12 eV at most, and only a higher one for 25. It found one for 1 of the 2 that had none.", "In 14 random cases with no spin in the narrower cells, VASP's r²SCAN+rVV10 gave the saddles' heights over their two ends within 0.008 eV of this program's on average (1.0% of their mean size), and 0.04 eV at worst."], "search": "The learned potential PET-MAD relaxed 68 starts, and then 32 changes to the lowest. Some were set aside, as a spectator rose out of contact with the slab (29 starts); it bonded to a spectator (10 starts); it broke up (4 starts). Another learned potential relaxed the lowest again. DFT relaxed 2 of the proposed structures.", "reaction": "BH3(g) → BH2* + 0.5 H2(g)", "its_energy_eV": {"covered": {"rev-vdW-DF2": -1.82, "r²SCAN+rVV10": -2.36, "optB88-vdW": -1.6, "RPBE": -0.88, "range": "1.48 eV, 89% of their mean size (0.76 eV without RPBE)", "signs": "agree"}, "clean": {"rev-vdW-DF2": -2.45, "r²SCAN+rVV10": -2.79, "optB88-vdW": -2.23, "RPBE": -2.01}}, "rise_from_the_clean_face_eV": {"rev-vdW-DF2": 0.63, "r²SCAN+rVV10": 0.43, "optB88-vdW": 0.62, "RPBE": 1.13, "range": "0.70 eV, 100% of their mean size (0.20 eV without RPBE)", "signs": "agree"}, "in_rev-vdW-DF2": {"bonded": "B to 3 Ir; H to 1 Ir", "bonded_on_the_clean_face": "B to 3 Ir; H to 1 Ir (×2)", "bonds_to_the_slab_Å": {"B1–Ir(s)": [2.12, 2.12, 2.14], "H3–Ir(s)": [1.67]}, "own_bonds_Å": {"B1–H2": 1.2, "B1–H3": 1.49}, "bader_charge_e": 0.47, "bader_charges_e": {"B1": 1.02, "H2": -0.46, "H3": -0.09}, "work_function_eV": {"the_layer_alone": 7.88, "with_it": 7.53}, "wavenumbers_cm-1": "328 370 578 583 640 643 960 1907 2598", "to_the_nearest_spectators_Å": ["H3–F(l) 2.34", "H3–F(l) 2.34", "B1–F(l) 3.02"], "structure_Å": "B1 0.00 0.00 1.13; H2 -0.15 -0.18 2.30; H3 -0.90 -1.11 0.70; Ir(s) -0.51 -0.63 -0.85; Ir(s) -0.21 1.82 0.06; Ir(s) 1.82 0.15 0.06; F(l) -1.08 -3.43 0.49; F(l) -3.15 -1.74 0.49; F(l) -1.28 2.70 1.61"}, "doubts": ["Some of these results are doubtful; see the notes after them."], "notes_on_the_results": {"doubts": ["In rev-vdW-DF2 1 of 3 starts of BH2* on the clean face didn't stay as they were. The lowest of those became BH* + H*, 0.32 eV below the given state, which may be short-lived."]}, "run_times": ["a search for a fragment's layers with the learned potential PET-MAD (98 atoms): 3,313 s on 16 vCPUs (AMD EPYC).", "anneals by molecular dynamics, and relaxations with a learned potential, and not DFT (88 atoms): 56 s on one shared H100.", "relaxations with a learned potential, and not DFT, 2 runs (88 to 91 atoms): 1 s each on one shared H100.", "rev-vdW-DF2 relaxation of a slab in our DFT code, 7 runs (88 to 91 atoms): 73 to 128 s each on 16 vCPUs (AMD EPYC, Intel Xeon).", "rev-vdW-DF2 single point on a slab in our DFT code, with a search for lower electronic states, 3 runs (88 to 91 atoms): 56 to 951 s each on 16 vCPUs (AMD EPYC, Intel Xeon).", "a search for a fragment's poses with the learned potential PET-MAD (75 atoms): 208 s on 16 vCPUs (AMD EPYC).", "a search for a fragment's poses among spectators with the learned potential PET-MAD (91 atoms): 445 s on 16 vCPUs (AMD EPYC).", "r²SCAN+rVV10 single point on a slab in our DFT code, with a search for lower electronic states, 2 runs (88 to 91 atoms): 198 to 595 s each on 16 vCPUs (AMD EPYC, Intel Xeon).", "optB88-vdW single point on a slab in our DFT code, with a search for lower electronic states, 2 runs (88 to 91 atoms): 59 to 119 s each on 16 vCPUs (AMD EPYC, Intel Xeon).", "RPBE single point on a slab in our DFT code, with a search for lower electronic states, 2 runs (88 to 91 atoms): 48 to 63 s each on 16 vCPUs (AMD EPYC).", "rev-vdW-DF2 force constants of an adsorbate by finite differences in our DFT code (91 atoms): 600 s on 16 vCPUs (Intel Xeon)."]}